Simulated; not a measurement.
{"formula": "NbIrGe", "space_group": "Pnma", "property": "Seebeck coefficient against doping and temperature", "of": {"carriers": "holes"}, "method": {"name": "Boltzmann equation at a constant relaxation time, on r²SCAN's bands with spin–orbit coupling", "program": "The DFT code and BoltzTraP2 26.3.1", "known_error": "In our tests on six undoped semimetals at 300 K, it had the wrong sign in four, and missed the measured coefficients by 9 to 177 μV/K. In later tests with the DFT code on ScAs and WSi₂, whose bands overlap by over 1 eV, it had the right signs, and missed their small coefficients by up to 7 μV/K. Our only test on a doped crystal whose bands overlap by over 0.1 eV in r²SCAN was Cu₃SbSe₄, which is really a semiconductor, and there it missed measured coefficients by up to 340 μV/K."}, "notes": ["BoltzTraP2 interpolated the bands from 776 k-points that symmetry leaves distinct, and misses further points near the edges by about 2 meV.", "Each mass is that of one parabolic band with as many holes and the same conductivity or Seebeck coefficient. Those are of the holes alone, and count the undoped crystal's own among them.", "The values without an axis are for grains of all orientations side by side.", "While one sign of carrier conducts, the coefficient depends on how the relaxation time changes with energy, and not on its length. The second set of values has scattering in proportion to the density of states, which in doped crystals missed measurements by more, nearly always falling short, and sometimes had the wrong sign. Among undoped semimetals it had the measured sign in CoSi, NbP, NbAs, TaAs and ScAs, but on r²SCAN's bands not in Fe₂VAl.", "Doping only moves the Fermi level in the static crystal's bands, which is crude at 10²¹ per cm³. Phonon drag and polarons are left out, and whether the crystal can be so doped or so heated isn't calculated.", "The remaining notes are on the crystal's structure and ground state.", "A real form can lie above another if it is made at high pressure or temperature. DFT can also misrank two forms, as r²SCAN puts rutile above anatase, and hcp Co above bcc."], "caution": "Some of these results are doubtful; see the notes after them.", "values": {"net_doping_per_cm3": [1e+18, 1e+19, 1e+20, 1e+21], "seebeck_coefficient_microvolt_per_K": {"300 K": [1, 1, 1, 1], "600 K": [-1, -1, -1, 4], "900 K": [-3, -2, -2, 7]}, "seebeck_coefficient_with_scattering_by_density_of_states_microvolt_per_K": {"300 K": [-9, -9, -11, -21], "600 K": [-12, -12, -13, -25], "900 K": [-9, -9, -10, -21]}, "seebeck_coefficient_by_axis_microvolt_per_K": {"a": {"300 K": [-6, -6, -6, -5], "600 K": [-6, -6, -6, -4], "900 K": [-2, -2, -2, 0]}, "b": {"300 K": [-4, -4, -3, 0], "600 K": [-9, -9, -8, 2], "900 K": [-12, -12, -10, 4]}, "c": {"300 K": [21, 21, 21, 11], "600 K": [21, 21, 22, 20], "900 K": [14, 15, 16, 24]}}, "conductivity_over_relaxation_time_1e18_per_ohm_m_s": {"300 K": [56, 56, 56, 56], "600 K": [57, 57, 57, 57], "900 K": [59, 59, 59, 59]}, "conductivity_over_relaxation_time_by_axis_1e18_per_ohm_m_s": {"a": {"300 K": [66, 66, 66, 62], "600 K": [66, 66, 66, 64], "900 K": [66, 66, 66, 65]}, "b": {"300 K": [66, 66, 66, 64], "600 K": [68, 68, 68, 67], "900 K": [72, 72, 72, 72]}, "c": {"300 K": [35, 36, 36, 43], "600 K": [36, 36, 36, 40], "900 K": [38, 38, 38, 40]}}, "undoped_seebeck_coefficient_microvolt_per_K": {"300 K": 1, "600 K": -1, "900 K": -3}, "undoped_seebeck_coefficient_with_scattering_by_density_of_states_microvolt_per_K": {"300 K": -9, "600 K": -12, "900 K": -9}, "undoped_seebeck_coefficient_by_axis_microvolt_per_K": {"a": {"300 K": -6, "600 K": -6, "900 K": -2}, "b": {"300 K": -4, "600 K": -9, "900 K": -12}, "c": {"300 K": 21, "600 K": 21, "900 K": 14}}, "undoped_conductivity_over_relaxation_time_1e18_per_ohm_m_s": {"300 K": 56, "600 K": 57, "900 K": 59}, "undoped_conductivity_over_relaxation_time_by_axis_1e18_per_ohm_m_s": {"a": {"300 K": 66, "600 K": 66, "900 K": 66}, "b": {"300 K": 66, "600 K": 68, "900 K": 72}, "c": {"300 K": 35, "600 K": 36, "900 K": 38}}, "undoped_carriers_of_each_sign_per_cm3": {"300 K": 6e+20, "600 K": 7.6e+20, "900 K": 1e+21}, "fermi_level_below_the_valence_band_top_eV": {"300 K": [0.13, 0.13, 0.14, 0.2], "600 K": [0.13, 0.13, 0.13, 0.19], "900 K": [0.12, 0.13, 0.13, 0.18]}, "conductivity_mass_in_electron_masses": {"300 K": [0.75, 0.75, 0.77, 0.98], "600 K": [0.93, 0.93, 0.95, 1.1], "900 K": [1.2, 1.2, 1.2, 1.4]}, "seebeck_mass_in_electron_masses": {"300 K": [1.5, 1.5, 1.5, 1.4], "600 K": [1.6, 1.6, 1.6, 1.6], "900 K": [1.7, 1.7, 1.7, 1.7]}, "highest_power_factor_over_relaxation_time_1e10_W_per_m_K2_s": {"300 K": 0.008, "600 K": 0.097, "900 K": 0.28}, "doping_at_that_power_factor_per_cm3": {"300 K": 7e+20, "600 K": 1e+21, "900 K": 1e+21}, "seebeck_coefficient_at_that_power_factor_microvolt_per_K": {"300 K": 1, "600 K": 4, "900 K": 7}, "overlap_of_these_bands_eV": 0.33}, "structure": {"cell": {"a": 6.491, "b": 3.887, "c": 7.41}, "sites": [["Nb", "4c", 0.0255, 0.25, 0.1776], ["Ir", "4c", 0.1434, 0.25, 0.5623], ["Ge", "4c", 0.2608, 0.25, 0.8767]], "relaxed_in": "r²SCAN", "starting_structure": "a measured one from the Crystallography Open Database"}, "ground_state": {"method": "r²SCAN", "program": "dft", "energy_above_hull_meV_per_atom": 138, "magnetic_order": "none"}, "notes_on_the_results": {"notes": ["The undoped crystal's own electrons and holes change the coefficient by 10 μV/K or more up to 10²¹ per cm³ at 300 K, up to 10²¹ at 600 K and up to 10²¹ at 900 K, and the second set's often at heavier doping and lower temperature too. Those values, of which some even have their sign reversed, hang on the overlap, and on giving electrons and holes the same relaxation time.", "The bands have an overlap of 0.33 eV, against an overlap of 0.41 eV without spin–orbit coupling. A narrow gap or an overlap can change much with the method, and these results with it.", "Within 0.3 eV of their top, the valence bands have maxima at a point near k = (0.1, 0.1, 0) (2 valleys), at a point near k = (0, 0, 0.33) (2 valleys, 0.14 eV lower) and at a point near k = (0.2, 0, 0) (2 valleys, 0.29 eV lower). Here k is in the reciprocal axes of the conventional cell. Valleys with a barrier of under 15 meV between them count as one.", "If the real crystal has a gap, even HSE06 may leave it too narrow or closed, since the structure was relaxed without one, which can move the bonds that set it.", "The undoped values hang on the overlap, and the coefficient above all on the assumption that electrons and holes have the same relaxation time. At 300 K the two sets disagree even in its sign, so the bands alone don't settle it.", "The highest power factor is sought among the dopings of 10¹⁷ to 10²¹ per cm³ that give the coefficient the carriers' own sign, and leave the Fermi level within 0.5 eV of the overlap. At 600 and 900 K it is still rising at one of those limits. At 300, 600 and 900 K its coefficient is under 100 μV/K in size, so the carriers' own conduction of heat would leave a poor thermoelectric.", "The remaining notes are on the crystal's structure and ground state.", "The crystal lies 138 meV per atom above another structure of this formula, one from Alexandria in space group F-43m."]}, "run_times": {"this_property": ["r²SCAN+SOC single point with band energies, 7 runs (12 atoms, 280 k-points): from 34 s (bands at 52 k-points) to 64 s (bands at 132 k-points) on 16 vCPUs (AMD EPYC), summing to 6.0 min.", "BoltzTraP2, band interpolation and Boltzmann transport (12 atoms, 14 bands, 776 irreducible k-points): 24 s on 4 vCPUs (Intel Xeon).", "BoltzTraP2, band interpolation and search for valleys (12 atoms, 14 bands, 776 irreducible k-points): 18 s on 4 vCPUs (Intel Xeon).", "Together these used 99 vCPU-minutes."]}}